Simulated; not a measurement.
{"formula": "Rb2Cu2PuSe4", "space_group": "C2/m", "property": "electric field gradients and quadrupole couplings", "method": {"name": "r²SCAN+rVV10", "program": "dft", "known_error": "In our tests on 74 crystals, none a known magnet or with a U, 83 quadrupole couplings lay typically 10% from the measured ones, but small ones can be far off, and in four salts with nearly degenerate d orbitals Fe's Mössbauer splittings were mostly 1.6 to 3 times too large."}, "notes": ["The gradients are for atoms at rest. Vzz is the tensor's principal value of largest size. A coupling is the size of eQVzz/h, for the isotope's tabulated quadrupole moment Q (Stone, IAEA, INDC(NDS)-0833, 2021). A site's number counts its element's sites in the structure's order.", "Spin–orbit coupling is left out, which can move the gradients at and beside Pu. In our tests it moved some heavy elements' by next to nothing, and Bi's in Bi₂Se₃ by over half.", "The gradients are those of the magnetic state, whose order, uneven filling of the orbitals or slight distortion can give a site a gradient or an asymmetry that the structure's symmetry forbids. Where it makes a site's atoms differ, the largest is given. An NQR line leaves out the hyperfine field of that order, which would split it.", "The remaining notes are on the crystal's structure and ground state.", "A partly filled 5f shell has several states in r²SCAN, and a calculation can end in one that is up to 0.1 eV per atom above the lowest, with another gap and another ranking of the magnetic orders.", "r²SCAN puts the filled 5f levels of plutonium too high and the empty ones too low, so the real gap may be much wider than r²SCAN's.", "r²SCAN+rVV10 can choose the wrong magnetic order, or give one to a crystal that really has none."], "caution": "Some of these results are doubtful; see the notes after them.", "values": {"sites": {"Rb": {"Vzz_1e21_V_per_m2": -3.15, "asymmetry": 0.04, "isotope": "87Rb", "quadrupole_coupling_size_MHz": 10.2, "highest_NQR_line_MHz": 5.08}, "Cu": {"Vzz_1e21_V_per_m2": -0.96, "asymmetry": 0.7, "Vzz_axis": "along b", "isotope": "63Cu", "quadrupole_coupling_size_MHz": 5.12, "highest_NQR_line_MHz": 2.76}, "Pu": {"Vzz_1e21_V_per_m2": null}, "Se1": {"Vzz_1e21_V_per_m2": -9.29, "asymmetry": 0.28}, "Se2": {"Vzz_1e21_V_per_m2": 7.92, "asymmetry": 0.43}}}, "structure": {"cell": {"a": 14.933, "b": 4.112, "c": 8.003, "beta": 109.1}, "sites": [["Rb", "4i", 0.1357, 0, 0.5603], ["Cu", "4i", 0.3189, 0, 0.0151], ["Pu", "2a", 0, 0, 0], ["Se", "4i", 0.1988, 0, 0.1692], ["Se", "4i", 0.4783, 0, 0.2305]], "relaxed_in": "r²SCAN+rVV10", "starting_structure": "a calculated one from the Alexandria database"}, "ground_state": {"method": "r²SCAN+rVV10", "program": "dft", "energy_above_hull_meV_per_atom": 0, "magnetic_order": "antiferromagnetic"}, "notes_on_the_results": {"notes": ["In 10²¹ V/m², Vzz comes out as −10.1 (asymmetry 0.98) at Pu. That isn't given as a value, since the f shell may be partly filled, and this calculation can't be relied on for which of its orbitals are filled.", "By Löwdin's projections, Cu's d orbitals hold 9.78 electrons, and dxy + dx²−y² − (dxz + dyz)/2 − dz² is −0.02, with z along the axis of Vzz. These counts move charge from anions to cations, so they compare only between sites with like neighbours, and to about 0.03 electron. A positive imbalance makes Vzz more positive, but uneven p orbitals, which aren't counted, often outweigh it.", "Where the asymmetry is near 1, Vzz's sign and axis say little.", "The remaining notes are on the crystal's structure and ground state.", "The ground state's moments on plutonium are the spins alone, without the orbital moments that spin–orbit coupling brings. The real moments on plutonium, and their order, may be quite different, or they may vanish.", "The ground state's band edges weren't searched for again with spin–orbit coupling, so its gap with that may be too wide."]}, "run_times": {"this_property": ["r²SCAN+rVV10 single point with electric field gradients (18 atoms, 216 k-points, spin-polarised): 5.3 min on 16 vCPUs (Intel Xeon).", "r²SCAN+rVV10 single point (18 atoms, 216 k-points, spin-polarised): 5.2 min on 16 vCPUs (Intel Xeon).", "Together these used 2.8 vCPU-hours."]}}